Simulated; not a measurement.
{"formula": "K2Al2O3F2", "space_group": "C2/m", "property": "band gap", "method": {"name": "HSE06, without phonons or spin–orbit coupling, but for the values that name the coupling", "program": "dft"}, "structure": {"cell": {"a": 11.251, "b": 8.147, "c": 6.087, "beta": 91.72}, "sites": [["K", "4i", 0.1002, 0, 0.7421], ["K", "4i", 0.3387, 0, 0.3311], ["Al", "8j", 0.1257, 0.2982, 0.1468], ["O", "4e", 0.25, 0.25, 0], ["O", "4g", 0, 0.2363, 0], ["O", "4i", 0.3762, 0, 0.7646], ["F", "8j", 0.1318, 0.1834, 0.388]], "relaxed_in": "r²SCAN", "starting_structure": "a calculated one from the Materials Project"}, "values": {"band_gap_eV": 5.83, "gap_type": "direct", "valence_top_at": "Γ", "conduction_bottom_at": "Γ", "least_direct_gap_eV": 5.83, "band_gap_with_spin_orbit_eV": 5.83}, "ground_state": {"method": "r²SCAN", "program": "dft", "energy_above_hull_meV_per_atom": 23, "band_gap_eV": 4.8, "magnetic_order": "none"}, "notes_on_the_results": {"notes": ["Spin–orbit coupling doesn't change the gap in r²SCAN on this structure, and so is taken not to change HSE06's."], "on_the_method": {"known_error": "In our tests on crystals other than halides to which it gave 4 to 6 eV, HSE06 missed 14 measured band gaps by 0.4 eV on average, nearly always too narrow, and 28 edges of absorption by as much, either way."}}, "run_times": {"this_property": ["HSE06 single point with band energies (18 atoms, 3×3×3 k-mesh, bands at 5 k-points): 16 s on 16 vCPUs (AMD EPYC).", "r²SCAN+SOC single point with band energies (18 atoms, 32 k-points, with a search for the band edges over many further k-points): 12 s on 16 vCPUs (AMD EPYC).", "Together these used 7.5 vCPU-minutes.", "Of these, the runs added for a study of the band edges with spin–orbit coupling (methods run: r²SCAN+SOC) used 3.2 vCPU-minutes.", "A calculation may also rest on runs that weren't added for it."]}}